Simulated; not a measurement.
{"formula": "AgCuO2", "space_group": "C2/m", "property": "point defect", "of": {"defect": "S on O's site"}, "method": {"name": "HSE06 supercell at one k-point, with the atoms held where r²SCAN left them after a search in PBEsol, and corrected for its size", "program": "VASP 6.6.1, with our DFT code for the band gap and the permittivities, and pydefect 0.10.1 for the correction", "known_error": "This sort of defect wasn't checked systematically, but donors' levels deeper than 0.1 eV were 0.3 eV from measured ones on average, and anion vacancies' 0.5 eV; those tests had no host whose gap r²SCAN closes."}, "notes": ["Charges from +2 to −2 were calculated, in a supercell of 80 atoms whose images lie 10.2 Å apart. There, at one mean-value k-point, away from Γ, VASP relaxed 15 defect structures with PBEsol, and then, with r²SCAN, the best at each charge that the defect held. A relaxation stops, often at its first step in the second functional, once it is predicted to gain under 4 meV more in the first or 8 meV in the second, and that gain is counted. One that runs out of steps may have up to 50 meV left. The size correction (after Kumagai and Oba) uses a static permittivity of 6 to 22 by axis, from our DFT code's perturbation theory with r²SCAN. That functional gives this crystal next to no gap, so the permittivity is a rough one, from a coarse k-mesh that avoids the points of high symmetry, and with the response to a field in HSE06.", "VASP then ran HSE06 on one of the defect's structures and on the perfect cell, with the atoms held. Those are the states that were stable in r²SCAN or might become so, and the hybrid hasn't tested any other charge. The valence-band top is the perfect cell's highest level, moved by r²SCAN's step from its k-point to the true top, and the gap of 0.9 eV is HSE06's by our DFT code.", "An electron that might trap itself beside it wasn't sought. Only the nearest neighbours are listed, so longer bonds may be left out.", "The remaining notes are on the crystal's structure and ground state.", "A real form can lie above another if it is made at high pressure or temperature. DFT can also misrank two forms, as r²SCAN puts rutile above anatase, and hcp Co above bcc.", "r²SCAN binds monovalent Cu in oxides too weakly against divalent Cu and the metal, by about 0.1 eV for each Cu atom in our test against measurement. So it makes Cu₂O unstable against CuO and Cu, though the real one is stable."], "caution": "Some of these results are doubtful; see the notes after them.", "structure": {"cell": {"a": 6.18, "b": 2.781, "c": 5.909, "beta": 108.84}, "sites": [["Ag", "2a", 0, 0, 0], ["Cu", "2d", 0, 0.5, 0.5], ["O", "4i", 0.1324, 0, 0.7047]], "relaxed_in": "r²SCAN", "starting_structure": "a measured one from the Crystallography Open Database"}, "values": {"host_band_gap_eV": 0.89, "stable_charges": [0], "transition_levels": []}, "ground_state": {"method": "r²SCAN", "program": "our DFT code", "energy_above_hull_meV_per_atom": 28, "magnetic_order": "none"}, "notes_on_the_results": {"notes": ["The defect is neutral at every Fermi level, with no level found in the gap. No positive state was found to be stable in the gap. No negative state was found to be stable in the gap.", "Counting from the valence-band top, the study from r²SCAN's energies, in the same gap, has no level in the gap.", "At a charge of 0, it has 2 Cu at 2.18 Å and 3 Ag at 2.34 to 2.63 Å, where O had 2 Cu at 1.85 Å and 3 Ag at 2.15 to 2.75 Å, and lies 0.3 Å off the site.", "In r²SCAN the crystal's bands meet or nearly do, so its step to the valence-band top is rough.", "The remaining notes are on the crystal's structure and ground state.", "The crystal lies 28 meV per atom above another structure of this formula, in space group P6_3/mmc.", "The ground state's bands, in r²SCAN, touch or overlap only slightly, and that functional can close a real gap."]}, "run_times": {"this_property": ["Our DFT code, r²SCAN single point (4 atoms, 192 k-points): 5 s on 4 vCPUs (AMD EPYC).", "Our DFT code, r²SCAN single point (4 atoms, 4,608 k-points): 12 s on 16 vCPUs (AMD EPYC).", "Our DFT code, HSE06 single point with band energies (4 atoms, 300 k-points, bands at 6 k-points): 68 s on 16 vCPUs (AMD EPYC).", "Our DFT code, HSE06 single point (4 atoms, 300 k-points): 33 s on 16 vCPUs (AMD EPYC).", "Our DFT code, r²SCAN single point with band energies (4 atoms, 432 k-points, bands at 4 k-points): 7 s on 4 vCPUs (AMD EPYC).", "Our DFT code, r²SCAN DFPT permittivity and Born charges with their ground state, stopped by an error (4 atoms, 192 k-points): 45 s on 16 vCPUs (AMD EPYC).", "Our DFT code, HSE06 DFPT permittivity and Born charges with their ground state (4 atoms, 192 k-points): 8.1 min on 16 vCPUs (AMD EPYC).", "Our DFT code, r²SCAN DFPT Γ-point phonons with their ground state (4 atoms, 192 k-points): 5.2 min on 4 vCPUs (AMD EPYC).", "pydefect, finite-size charge corrections, 12 runs: 2 to 4 s each on 4 vCPUs, summing to 34 s.", "Its runs, timed or not, include those on the perfect crystal, and the semilocal search for the defect's structures."]}}